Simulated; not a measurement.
{"formula": "Sr2YAlTe5", "space_group": "Cmc2_1", "property": "point defect", "of": {"defect": "F on Te's site", "site": ["Te", "4a", 0, 0.5014, 0.4177]}, "method": {"name": "HSE06 supercell at one k-point, with the atoms held where r²SCAN+rVV10 left them after a search in PBEsol, and corrected for its size", "program": "VASP 6.6.1, with our DFT code for the band gap and the permittivities, and pydefect 0.10.1 for the correction"}, "notes": ["Charges from +1 to −1 were calculated, in a supercell of 54 atoms whose images lie 11.9 Å apart. There, at one mean-value k-point, away from Γ, VASP relaxed twelve defect structures with PBEsol, and then, with r²SCAN+rVV10, the best at each charge that the defect held. A relaxation stops, often at its first step in the second functional, once it is predicted to gain under 4 meV more in the first or 8 meV in the second, and that gain is counted. One that runs out of steps may have up to 50 meV left. The size correction (after Kumagai and Oba) uses a static permittivity of 13.4 to 14.5 by axis. Of three sites it is on the one that is lowest at a charge of +1, by 0.24 and 0.59 eV in PBEsol. Its other charges were started only there, and on another site its levels may differ. Of the five sites that Te has, only three were calculated.", "Only the nearest neighbours are listed, so longer bonds may be left out.", "The remaining notes are on the crystal's structure and ground state.", "The gap in r²SCAN+rVV10 is typically 20 to 30% too narrow, by our tests.", "With spin–orbit coupling a gap in r²SCAN+rVV10 is usually too narrow, so it needn't be nearer the real one than the gap without."], "caution": "Some of these results are doubtful; see the notes after them.", "structure": {"cell": {"a": 4.361, "b": 19.802, "c": 13.788}, "sites": [["Sr", "4a", 0, 0.1196, 0], ["Sr", "4a", 0, 0.1237, 0.3566], ["Y", "4a", 0, 0.2044, 0.6563], ["Al", "4a", 0, 0.4393, 0.255], ["Te", "4a", 0, 0.0429, 0.6451], ["Te", "4a", 0, 0.2945, 0.0046], ["Te", "4a", 0, 0.3124, 0.3172], ["Te", "4a", 0, 0.3554, 0.6767], ["Te", "4a", 0, 0.5014, 0.4177]], "relaxed_in": "r²SCAN+rVV10", "starting_structure": "a calculated one from the Alexandria database"}, "values": {"host_band_gap_eV": 1.76, "stable_charges": null, "transition_levels": [{"charges": "+1/-1", "above_valence_band_eV": null, "below_conduction_band_eV": null}]}, "ground_state": {"method": "r²SCAN+rVV10", "program": "our DFT code", "energy_above_hull_meV_per_atom": 9, "magnetic_order": "none"}, "notes_on_the_results": {"notes": ["VASP then ran HSE06 on two of the defect's structures and on the perfect cell, with the atoms held. Those are the states that were stable in r²SCAN or might become so, and the hybrid hasn't tested any other charge. The valence-band top is the perfect cell's highest level, moved by r²SCAN's step from its k-point to the true top, and the gap of 1.8 eV is HSE06's by our DFT code. These values leave out spin–orbit coupling, which narrows the ground state's gap by 0.24 eV.", "As the Fermi level rises through the gap, the defect's charge seems to go from +1 to −1. (+1/−1) isn't settled: at a charge of 0, the search for a trapped electron found only one that has at most a quarter of its orbital on any one atom, and whose depth this method can't give. Whatever that state's energy, the charges +1 and −1 cross 1.70 eV above the valence-band top and 0.07 eV below the conduction-band bottom, so the donor level is at least that deep. The charge of −1 may not be stable at all, since the state at a charge of 0 may lie lower.", "Counting from the valence-band top, the study from r²SCAN+rVV10's energies, in the same gap, has (+1/−1) unsettled at 1.65 eV.", "At a charge of +1, it has 1 Al at 1.74 Å and 2 Sr at 2.71 to 3.11 Å, where Te had 1 Al at 2.56 Å and 4 Sr at 3.37 to 3.43 Å (of which 2 Sr are now 4.28 to 4.44 Å away), and lies 1.1 Å off the site. At a charge of −1, it has 1 Al at 1.85 Å and 2 Sr at 2.50 Å, where Te had 1 Al at 2.56 Å and 4 Sr at 3.37 to 3.43 Å (of which 2 Sr are now 4.57 Å away), and lies 1.3 Å off the site, and one Al atom has moved 1.2 Å towards the defect's site."], "on_the_method": {"known_error": "Twenty donors' levels were 0.13 eV from measured ones on average, but the eight deeper than 0.1 eV were 0.3 off and the worst 1.2."}}, "run_times": {"this_property": ["Our DFT code, r²SCAN single point, 2 runs (18 atoms): 27 s (20 k-points) and 69 s (80 k-points) on 4 vCPUs (AMD EPYC).", "Our DFT code, r²SCAN single point with band energies (18 atoms, 20 k-points, bands at 54 k-points): 29 s on 16 vCPUs (AMD EPYC).", "Our DFT code, r²SCAN single point with band energies, 3 runs (18 atoms): from 31 s (20 k-points, bands at 10 k-points) to 64 s (60 k-points, bands at 4 k-points) on 4 vCPUs, summing to 2.1 min.", "Our DFT code, HSE06 single point (18 atoms, 24 k-points): 4.6 min on 32 vCPUs (Intel Xeon).", "Our DFT code, r²SCAN DFPT Γ-point phonons, permittivity and Born charges with their ground state (18 atoms, 24 k-points, 162-point k-mesh for the density and further k-points of its own for the field's response): 4.7 min on 16 vCPUs (Intel Xeon).", "pydefect, finite-size charge corrections, 16 runs: 2 to 3 s each on 4 vCPUs, summing to 38 s.", "Its runs, timed or not, include those on the perfect crystal, and the semilocal search for the defect's structures."]}}